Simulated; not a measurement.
{"formula": "WMo2Te2Se4", "space_group": "P3m1", "property": "piezoelectric response", "method": {"name": "r²SCAN+rVV10, from the Berry phases and stresses of strained cells, the Born charges and the vibrations at Γ, at 0 K, with the response to a field in r²SCAN", "program": "dft", "known_error": "In our tests of r²SCAN on three crystals like wurtzite, d₃₃ was 2 to 20% from the measured one, and a soft crystal's coefficients, or those whose electrons' and atoms' parts largely cancel, can be much further off."}, "notes": ["The coefficients are the independent ones of one domain, in Voigt's notation, with x along a and y in the plane of a and b. e is for a held strain, and d for a free crystal. Both change sign in the inverted crystal.", "The values leave out spin–orbit coupling.", "The remaining notes are on the crystal's structure and ground state.", "Without spin–orbit coupling, a narrow gap in r²SCAN+rVV10 of a compound of Sb, Te, Hg or Tl can be too wide as well as too narrow."], "caution": "Some of these results are doubtful; see the notes after them.", "structure": {"cell": {"a": 3.375, "c": 20.889}, "sites": [["W", "1a", 0, 0, 0], ["Mo", "1a", 0, 0, 0.3604], ["Mo", "1b", "1/3", "2/3", 0.689], ["Te", "1b", "1/3", "2/3", 0.2714], ["Te", "1b", "1/3", "2/3", 0.4494], ["Se", "1a", 0, 0, 0.6107], ["Se", "1a", 0, 0, 0.7673], ["Se", "1b", "1/3", "2/3", 0.0785], ["Se", "1b", "1/3", "2/3", 0.9215]], "relaxed_in": "r²SCAN+rVV10", "starting_structure": "a calculated one from the Alexandria database"}, "values": {"largest_longitudinal_e_C_per_m2": null, "largest_longitudinal_d_pC_per_N": null, "largest_shear_d_pC_per_N": null, "size_of_hydrostatic_d_pC_per_N": null, "largest_longitudinal_g_mV_m_per_N": null, "largest_thickness_coupling_k2_percent": null, "largest_shear_thickness_coupling_k2_percent": null, "largest_clamped_film_e31f_C_per_m2": null, "largest_harvesting_figure_GPa": null, "e_C_per_m2": null, "d_pC_per_N": null}, "ground_state": {"method": "r²SCAN+rVV10", "program": "dft", "energy_above_hull_meV_per_atom": 39, "magnetic_order": "none"}, "notes_on_the_results": {"notes": ["Those differ slightly, which adds to the error of any difference between the runs, and can by itself fail a check.", "No reliable coefficients were found. With the atoms free, the lowest eigenvalue of the elastic constants, which counts a shear's constant twice, is −243.9 GPa, and still −13.7 GPa with the vibrations and strains stiffened by their likely error, so in this method the structure is mechanically unstable. The lowest eigenvalue belongs to the strain ε₄, with x along a and y in the plane of a and b. What the strained cells gave in r²SCAN+rVV10 follows. Those numbers are for a cell that is held in this shape, and don't count as results. Elastic constants, with the atoms free and no field: C₁₁ = 167, C₁₂ = 37.3, C₁₃ = 8.8, C₃₃ = 41.5, C₄₄ = −122 and C₁₄ = 1.1 GPa. Piezoelectric stress coefficients, with x along a and y in the plane of a and b: e₁₅ = −0.05, e₂₂ = −0.17, e₃₁ = 0.00 and e₃₃ = 0.00 C/m².", "The lowest vibration at Γ, at 4 cm⁻¹, is too near zero to tell whether the crystal would distort."]}, "run_times": {"this_property": ["r²SCAN+rVV10 finite-difference Γ-point phonons with their ground state (9 atoms, 242 k-points): 2.7 min on 16 vCPUs (Intel Xeon).", "r²SCAN DFPT permittivity and Born charges with their ground state (9 atoms, 242 k-points, further k-points of its own for the field's response): 69 s on 16 vCPUs (Intel Xeon).", "r²SCAN+rVV10 single point with Berry-phase polarisation, 4 runs (9 atoms, 588 k-points): 21 to 37 s each on 16 vCPUs (Intel Xeon), summing to 1.8 min.", "r²SCAN+rVV10 single point with Berry-phase polarisation (9 atoms, 588 k-points): 2.3 min on 16 vCPUs (Intel Xeon).", "Together these used 2.1 vCPU-hours."]}}